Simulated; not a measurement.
{"formula": "RbBiSnBr6", "space_group": "P312", "property": "relaxed structure and formation energy", "method": {"name": "r²SCAN+rVV10", "program": "dft"}, "notes": ["A learned potential took the relaxation's first steps, and DFT finished it. No distortion of lower symmetry was looked for, except any that an order of spins or orbitals brings, so the crystal may be unstable against one.", "The values with spin–orbit coupling rest on a further run, with no atom moved. All the others leave it out. In our tests on four compounds of Pb, formation energies lay 0.12 eV per atom below measured enthalpies on average without the coupling, and 0.03 below with it.", "The hull is built from a list of measured and predicted phases of these elements, in the same method. Most of those were relaxed by a learned potential and then loosely by DFT, which in a few left the potential's cell as it was.", "Without spin–orbit coupling, which lowers free atoms of Tl, Pb, Bi and Po, the cohesive energy is too high.", "The formation energy is relative to bcc Rb, rhombohedral Bi, grey Sn and solid Br₂.", "Our list of phases has no other structure of this formula, so none was compared.", "Without spin–orbit coupling, the gap in r²SCAN+rVV10 of a compound of Pb, Bi or Po can be far wider than the real one, as it is in PbTe and Bi₂Te₃.", "With spin–orbit coupling a gap in r²SCAN+rVV10 is usually too narrow, so it needn't be nearer the real one than the gap without."], "values": {"formation_energy_eV_per_atom": -1.069, "energy_above_hull_meV_per_atom": 44, "cohesive_energy_eV_per_atom": 2.82, "band_gap_eV": 2.68, "gap_is_direct": false, "least_direct_gap_eV": 2.72, "density_g_per_cm3": 4.23, "volume_Å3_per_atom": 38.89, "magnetic_order": "none", "formation_energy_with_spin_orbit_eV_per_atom": -1.021, "band_gap_with_spin_orbit_eV": 1.88, "least_direct_gap_with_spin_orbit_eV": 1.89, "dimensions_of_bonding": 3, "is_polar": false, "nearest_neighbours_Å": {"Bi–Br": 2.87, "Sn–Br": 2.98, "Rb–Br": 3.38}, "neighbours": {"Rb": "6 Br at 3.38 Å [RbBr₆ octahedron, angles 85 to 93°]", "Bi": "6 Br at 2.87 Å [BiBr₆ octahedron, angles 86 to 99°]", "Sn": "6 Br at 2.98 Å [SnBr₆ octahedron, angles 82 to 99°]", "Br": "1 Bi at 2.87 Å, 1 Sn at 2.98 Å (Bi–Br–Sn 96°) and 1 Rb at 3.38 Å"}, "lowest_mixture_of_other_formulas": [{"formula": "RbSn2Br5", "space_group": "I4/mcm", "share_of_atoms": 0.444, "formation_energy_eV_per_atom": -1.161, "structure_is_from": "the Materials Project"}, {"formula": "BiBr3", "space_group": "C2/m", "share_of_atoms": 0.296, "formation_energy_eV_per_atom": -0.814, "structure_is_from": "the Materials Project"}, {"formula": "Rb3Bi2Br9", "space_group": "P2_1/c", "share_of_atoms": 0.259, "formation_energy_eV_per_atom": -1.372, "structure_is_from": "the Materials Project"}], "energy_above_that_mixture_meV_per_atom": 44}, "structure": {"cell": {"a": 7.546, "c": 7.098}, "sites": [["Rb", "1a", 0, 0, 0], ["Bi", "1d", "1/3", "2/3", 0.5], ["Sn", "1f", "2/3", "1/3", 0.5], ["Br", "6l", 0.0108, 0.3801, 0.2595]], "relaxed_in": "r²SCAN+rVV10", "before_relaxation": {"source": "a calculated one from the Alexandria database", "space_group": "P312", "cell": {"a": 7.648, "c": 7.604}, "sites": [["Rb", "1a", 0, 0, 0], ["Bi", "1d", "1/3", "2/3", 0.5], ["Sn", "1f", "2/3", "1/3", 0.5], ["Br", "6l", 0.0117, 0.3778, 0.2754]]}}, "notes_on_the_results": {"notes": ["Through its 6 Br, Bi shares edges with 3 Sn. Through its 6 Br, Sn shares edges with 3 Bi. That count leaves out Rb.", "No moments survive from a start with parallel spins.", "The band gap is indirect, from a point near k = (0.67, −0.33, 0.26) to A. The least direct gap lies at A. Here k is in the reciprocal axes of the conventional cell."], "on_the_method": {"known_error": "On compounds with a large volume per atom in our tests, it missed measured formation enthalpies by 0.06 eV per atom and volumes by 1.7% on average. Its competing phases and elements may have used any of our builds. Put on one zero, their energies agreed within 0.13 meV per atom in nine of ten, but about one magnetic run in fifty ended in another state."}}, "run_times": {"relaxation_and_ground_state": ["The learned potential PET-MAD, first guess at the structure, which DFT may not use (9 atoms): 13 s on 4 vCPUs (Intel Xeon).", "r²SCAN+rVV10 single point, 2 runs (9 atoms, 3×3×3 k-mesh): 10 s and 20 s (spin-polarised) on 4 vCPUs (Intel Xeon).", "r²SCAN+rVV10 relaxation (9 atoms, 3×3×3 k-mesh, 7 steps): 31 s on 4 vCPUs (Intel Xeon).", "r²SCAN+rVV10 relaxation (9 atoms, 150 k-points, 2 steps): 9 s on 16 vCPUs (Intel Xeon).", "r²SCAN+rVV10 single point with band energies, 2 runs (9 atoms, 36 k-points): 14 s (bands at 9 k-points) and 28 s (bands at 39 k-points) on 4 vCPUs (Intel Xeon).", "r²SCAN+rVV10+SOC single point with band energies, 2 runs (9 atoms, 3×3×3 k-mesh): 14 s (with a search for the band edges over many further k-points) and 15 s (bands at 11 k-points) on 16 vCPUs (Intel Xeon).", "Together these used 18 vCPU-minutes."]}}